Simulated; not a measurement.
{"formula": "CrP4", "space_group": "C2/c", "property": "sound speeds, the Debye temperature, and rough estimates of the thermal conductivity", "method": {"name": "Christoffel's equation for sound, starting from the crystal as relaxed in RPBE", "program": "dft", "run_in": "RPBE", "by_quantity": ["Debye temperature, longitudinal speed of sound, transverse speed of sound: RPBE, from the elastic constants"], "in_general": "The elastic constants, from strained cells in the ground state's own method, give the speeds and the Debye temperature. Cahill's model gives the conductivity of a glass, and Slack's formula a rough one for the crystal, with no scattering calculated and the anharmonicity guessed from Poisson's ratio. In our test on 51 measured crystals, with r²SCAN's elastic constants, Slack's was typically off by a factor of 2.6, either way. The ground state's own program gives the stresses. Our own scripts fit the elastic constants to them, and apply the published formulas."}, "caution": "Some of these results are doubtful; see the notes after them.", "structure": {"cell": {"a": 5.229, "b": 10.838, "c": 5.805, "beta": 110.64}, "sites": [["Cr", "4e", 0, 0.062, 0.25], ["P", "8f", 0.2272, 0.2797, 0.8098], ["P", "8f", 0.2283, 0.4116, 0.3231]], "relaxed_in": "RPBE", "starting_structure": "a calculated one from the Materials Project"}, "values": {"longitudinal_sound_speed_of_a_polycrystal_in_km/s": 7.32, "shear_sound_speed_of_a_polycrystal_in_km/s": 4.7, "Debye_mean_of_the_sound_speeds_in_km/s": 5.0, "highest_sound_speed_in_any_direction_in_km/s": 9.11, "lowest_sound_speed_in_any_direction_in_km/s": 3.34, "acoustic_impedance_of_a_polycrystal_in_MRayl": 27.8, "Debye_temperature_from_the_elastic_constants_in_K": 598, "least_lattice_thermal_conductivity_at_300_K_by_Cahill's_model_in_W/(m_K)": 1.21, "lattice_thermal_conductivity_at_300_K_by_Slack's_formula_in_W/(m_K)": null}, "notes_on_the_results": {"notes": ["Sound, from the elastic constants by the DFT code's RPBE: in a polycrystal 7.32 km/s lengthwise and 4.70 in shear, from a bulk modulus of 91.8 GPa, a shear modulus of 83.9 GPa and a density of 3.79 g/cm³. Its acoustic impedance is 27.8 MRayl.", "The three waves' speeds in km/s are 8.72, 6.05 and 4.40 along a; 8.18, 6.07 and 3.34 along b; 6.07, 4.80 and 3.59 along c. Over all directions they range from 3.34 to 9.11.", "Debye temperature: 598 K, from a mean speed of 5.00 km/s, which is over the single crystal's directions and weights the slowest waves most.", "Cahill's model gives 1.21 W/(m K) at 300 K for the conductivity that its lattice would have as a glass, which is roughly the least that it could have.", "In RPBE it is a metal, whose electrons carry and scatter heat, so Slack's estimate is left out.", "The constants are rough, as the moments change abruptly under strain."], "on_the_method": {"caveats": ["The constants are rough, as the moments change abruptly under strain."]}}, "run_times": {"this_calculation": ["RPBE relaxation in a fixed cell for the elastic constants, 11 runs (10 atoms, 2,028 k-points, spin-polarised): from 2.5 min (4 steps) to 14 min (5 steps) on 16 vCPUs, summing to 78 min."]}}